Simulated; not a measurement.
{"formula": "Sc2NiRh5B2", "space_group": "P4/mbm", "property": "electric field gradients and quadrupole couplings", "method": {"name": "r²SCAN", "program": "our DFT code", "known_error": "In our tests on 74 crystals, none a known magnet or with a U, 83 quadrupole couplings lay typically 10% from the measured ones, but small ones can be far off, and in four salts with nearly degenerate d orbitals Fe's Mössbauer splittings were mostly 1.6 to 3 times too large."}, "notes": ["The gradients are for atoms at rest. Vzz is the tensor's principal value of largest size. A coupling is the size of eQVzz/h, for the isotope's tabulated quadrupole moment Q (Stone, IAEA, INDC(NDS)-0833, 2021). A site's number counts its element's sites in the structure's order.", "The gradient at Ni is less sure than the known error says. In our repeats of gradients over 0.3 × 10²¹ V/m² that passed our other checks, our DFT code's and VASP's sizes differed by over a quarter at 17 of 48 sites of Ni and 12 of 44 of Ir, against 4% of all others.", "The gradients are those of the magnetic state, whose order, uneven filling of the orbitals or slight distortion can give a site a gradient or an asymmetry that the structure's symmetry forbids. Where it makes a site's atoms differ, the largest is given. An NQR line leaves out the hyperfine field of that order, which would split it.", "The remaining notes are on the crystal's structure and ground state.", "r²SCAN can give a metal moments that are too large, or that the real one lacks, and can choose the wrong order."], "caution": "Some of these results are doubtful; see the notes after them.", "structure": {"cell": {"a": 9.222, "c": 3.036}, "sites": [["Sc", "4g", 0.1755, 0.6755, 0], ["Ni", "2a", 0, 0, 0], ["Rh", "2c", 0, 0.5, 0.5], ["Rh", "8j", 0.0707, 0.2152, 0.5], ["B", "4g", 0.3738, 0.8738, 0]], "relaxed_in": "r²SCAN", "starting_structure": "a calculated one from the Alexandria database"}, "values": {"sites": {"Sc": {"Vzz_1e21_V_per_m2": -1.92, "asymmetry": 0.85, "isotope": "45Sc", "quadrupole_coupling_size_MHz": 10.2, "highest_NQR_line_MHz": 2.02}, "Ni": {"Vzz_1e21_V_per_m2": 8.18, "asymmetry": 0.0, "isotope": "61Ni", "quadrupole_coupling_size_MHz": 32.0, "highest_NQR_line_MHz": 16.0}, "Rh1": {"Vzz_1e21_V_per_m2": -8.5, "asymmetry": 0.03}, "Rh2": {"Vzz_1e21_V_per_m2": -3.13, "asymmetry": 0.08}, "B": {"Vzz_1e21_V_per_m2": 0.3, "asymmetry": 0.46, "Vzz_axis": "at right angles to c", "isotope": "11B", "quadrupole_coupling_size_MHz": 0.298, "highest_NQR_line_MHz": 0.154}}}, "ground_state": {"method": "r²SCAN", "program": "our DFT code", "energy_above_hull_meV_per_atom": 24, "magnetic_order": "ferromagnetic"}, "notes_on_the_results": {"notes": ["By Löwdin's projections, B's p orbital along the axis of Vzz holds 0.87 electrons, and the two across it 0.88 each on average. These counts move charge from anions to cations, so they compare only between sites with like neighbours, and to about 0.03 electron. In our tests an imbalance of under 0.2 electron followed the gradient poorly.", "At Sc, Ni, Rh1 and Rh2, a coarser mesh of k-points may change the gradient by up to a quarter, or by 0.04 × 10²¹ V/m² where it is small.", "Where the asymmetry is near 1, Vzz's sign and axis say little."]}, "run_times": {"this_property": ["Our DFT code, r²SCAN single point with electric field gradients, 2 runs (20 atoms, spin-polarised): 67 s (352 k-points) and 2.2 min (700 k-points) on 16 vCPUs (Intel Xeon).", "Our DFT code, r²SCAN single point (20 atoms, 352 k-points, spin-polarised): 1.9 min on 16 vCPUs (Intel Xeon).", "Together these used 83 vCPU-minutes."]}}